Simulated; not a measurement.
{"formula": "SrRh4Sb12", "space_group": "Im-3", "property": "electric field gradients and quadrupole couplings", "method": {"name": "r²SCAN", "program": "dft", "known_error": "In our tests on 74 crystals, 83 quadrupole couplings of various elements lay typically 10% from the measured ones, and within 25% four times in five, though small ones can be far off."}, "notes": ["The gradients are for atoms at rest. Vzz is the tensor's principal value of largest size. A coupling is the size of eQVzz/h, for the isotope's tabulated quadrupole moment Q (Stone, IAEA, INDC(NDS)-0833, 2021).", "Spin–orbit coupling is left out, which can move the gradients at and beside Sb. In our tests it moved some heavy elements' by next to nothing, and Bi's in Bi₂Se₃ by over half."], "caution": "Some of these results are doubtful; see the notes after them.", "structure": {"cell": {"a": 9.401}, "sites": [["Sr", "2a", 0, 0, 0], ["Rh", "8c", 0.25, 0.25, 0.25], ["Sb", "24g", 0, 0.1562, 0.3411]], "relaxed_in": "r²SCAN", "starting_structure": "a calculated one from the Alexandria database"}, "values": {"sites": {"Sr": {"Vzz_1e21_V_per_m2": 0.0}, "Rh": {"Vzz_1e21_V_per_m2": -1.22, "asymmetry": 0.0}, "Sb": {"Vzz_1e21_V_per_m2": -13.3, "asymmetry": 0.44, "Vzz_axis": "along ⟨100⟩", "isotope": "121Sb", "quadrupole_coupling_size_MHz": 175, "highest_NQR_line_MHz": 50.7}}}, "ground_state": {"method": "r²SCAN", "program": "dft", "energy_above_hull_meV_per_atom": 38, "magnetic_order": "none"}, "notes_on_the_results": {"notes": ["By Löwdin's projections, Sb's p orbital along the axis of Vzz holds 1.16 electrons, and the two across it 1.05 each on average. These counts move charge from anions to cations, so they compare only between sites with like neighbours, and to about 0.03 electron. In our tests an imbalance of under 0.2 electron followed the gradient poorly.", "At Rh, a coarser mesh of k-points may change the gradient by up to a quarter, or by 0.04 × 10²¹ V/m² where it is small."]}, "run_times": {"this_property": ["r²SCAN single point with electric field gradients (17 atoms, 8×8×8 k-mesh): 19 s on 16 vCPUs (AMD EPYC).", "r²SCAN single point with electric field gradients (17 atoms, 6×6×6 k-mesh): 16 s on 4 vCPUs (AMD EPYC).", "r²SCAN single point (17 atoms, 6×6×6 k-mesh): 25 s on 4 vCPUs (AMD EPYC).", "Together these used 7.8 vCPU-minutes."]}}